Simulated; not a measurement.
{"formula": "Ca2Au2AsP", "space_group": "P-6m2", "property": "electric field gradients and quadrupole couplings", "method": {"name": "r²SCAN", "program": "dft", "known_error": "These runs use's own PAW data, which differ from the ground state's."}, "notes": ["The gradients are for atoms at rest. Vzz is the tensor's principal value of largest size. A coupling is the size of eQVzz/h, for the isotope's tabulated quadrupole moment Q (Stone, IAEA, INDC(NDS)-0833, 2021). A site's number counts its element's sites in the structure's order.", "Spin–orbit coupling is left out, which can move the gradients at and beside Au. In our tests it moved some heavy elements' by next to nothing, and Bi's in Bi₂Se₃ by over half."], "caution": "Some of these results are doubtful; see the notes after them.", "values": {"sites": {"Ca": {"Vzz_1e21_V_per_m2": 0.07, "asymmetry": 0.0, "isotope": "43Ca", "quadrupole_coupling_size_MHz": 0.067, "highest_NQR_line_MHz": 0.014}, "Au1": {"Vzz_1e21_V_per_m2": 46.0, "asymmetry": 0.0, "Vzz_axis": "along c", "isotope": "197Au", "quadrupole_coupling_size_MHz": 609, "highest_NQR_line_MHz": 304}, "Au2": {"Vzz_1e21_V_per_m2": 47.5, "asymmetry": 0.0, "Vzz_axis": "along c", "isotope": "197Au", "quadrupole_coupling_size_MHz": 628, "highest_NQR_line_MHz": 314}, "As": {"Vzz_1e21_V_per_m2": -12.9, "asymmetry": 0.0, "isotope": "75As", "quadrupole_coupling_size_MHz": 96.9, "highest_NQR_line_MHz": 48.4}, "P": {"Vzz_1e21_V_per_m2": -7.22, "asymmetry": 0.0}}}, "structure": {"cell": {"a": 4.342, "c": 7.943}, "sites": [["Ca", "2g", 0, 0, 0.2454], ["Au", "1c", "1/3", "2/3", 0], ["Au", "1f", "2/3", "1/3", 0.5], ["As", "1d", "1/3", "2/3", 0.5], ["P", "1e", "2/3", "1/3", 0]], "relaxed_in": "r²SCAN", "starting_structure": "a calculated one from the Open Quantum Materials Database"}, "ground_state": {"method": "r²SCAN", "program": "dft", "energy_above_hull_meV_per_atom": 9, "magnetic_order": "none"}, "notes_on_the_results": {"notes": ["By Löwdin's projections in the DFT code, Au1's d orbitals hold 9.63 electrons, and dxy + dx²−y² − (dxz + dyz)/2 − dz² is −0.07, with z along the axis of Vzz; Au2's d orbitals hold 9.64 electrons, and dxy + dx²−y² − (dxz + dyz)/2 − dz² is −0.06, with z along the axis of Vzz. These counts move charge from anions to cations, so they compare only between sites with like neighbours, and to about 0.03 electron. A positive imbalance makes Vzz more positive, but uneven p orbitals, which aren't counted, often outweigh it.", "The gradient at Au1 and Au2 is less sure than the known error says. Those of linear gold(I) were 11 to 38% too small, and those of square-planar gold(III) up to 1.9 mm/s off, most of all where the measured one is near zero.", "At Ca, As and P, a coarser mesh of k-points may change the gradient by up to a quarter, or by 0.04 × 10²¹ V/m² where it is small."]}, "run_times": {"this_property": ["r²SCAN single point with electric field gradients (6 atoms, 3,971 k-points): 1.9 min on 4 vCPUs (Intel Xeon).", "r²SCAN single point with electric field gradients on a coarser k-mesh as a check (6 atoms, 1,800 k-points): 55 s on 4 vCPUs (Intel Xeon).", "r²SCAN single point (6 atoms, 1,008 k-points): 18 s on 4 vCPUs (AMD EPYC).", "Together these used 12 vCPU-minutes."]}}